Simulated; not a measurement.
{"property": "hyperfine couplings of a paramagnetic defect, as ESR and ENDOR would see them", "host": "β-Ga₂O₃", "formula": "Ga2O3", "defect": "Ca on a site of Ga next to Si on a site of Ga", "symbol": "Ca_Ga–Si_Ga", "charge": 1, "spin_S": "1/2", "lies_on": "site 1 of Ga's 2 kinds (4 O at a mean 1.84 Å in the crystal) and site 2 of Ga's 2 kinds (6 O at a mean 2.00 Å in the crystal)", "method": "Every coupling is calculated by DFT, and not measured, in the plane-wave PAW program VASP 6.6.1 (a patched build), with the tensors as in Szász, Hornos, Marsman and Gali (Phys. Rev. B 88, 075202). Each is under its method's name: the screened hybrid HSE06; DD-PBE0, an unscreened hybrid with a share of 1/ε∞ = 0.265 of exact exchange (with ε∞ from r²SCAN in our DFT code); the meta-GGA r²SCAN; or the GGA PBEsol. With less exact exchange a trapped carrier tends to spread further. The cell has 170 sites, on r²SCAN's lattice from our DFT code, with the Γ point alone, a cutoff of 405 eV and the PAW files Ca_sv_GW, Ga_d_GW, O and Si_GW. The starting structure and the spin came from an earlier search over sites, shapes and spins, in r²SCAN and HSE06 in our DFT code. HSE06 relaxed it at that spin, aiming at forces under 0.05 eV/Å. Each method was then made self-consistent at that one structure and spin, from HSE06's orbitals. The contact term includes VASP's perturbative term for the core's polarisation at O, which VASP finds with a GGA's potential in every method. It leaves out the frozen core's polarisation at Ca, Ga and Si. The calculation is scalar-relativistic, with no spin–orbit coupling, and so has no g shift and no orbital term. It has no vibrations either. Nuclear spins, moments and abundances are from EasySpin's table, after Stone (IAEA INDC(NDS)-0658 and 0650).", "lab_check": "For nuclei other than transition-metal guests' own, the method passed its check against 73 measured couplings of 45 centres: HSE06's median error in a coupling's size was 7%, with 65 within 30%. DD-PBE0's was 7%, r²SCAN's 10% and PBEsol's 19%. HSE06's median error in 16 measured quadrupole couplings' sizes was 8%, and 58 of 71 centres had the point group of their source's model. Signs weren't checked, and many of the measured values were read from abstracts or from others' tables. Another 8 measured centres have no finished calculation.", "known_error": "In tests in HSE06 on a few centres, the largest coupling of the atom with the most spin changed by up to 7% in a cell twice as large (5 centres, in SiC, AlN, Si₃N₄ and HfO₂), by up to 3% with a higher cutoff and finer grids (9 centres), and by under 1% when relaxed further (10). In the first two of those tests, weaker couplings changed by up to 11% and 6%. All of those were at the Γ point. For five more centres in smaller cells of InGaZnO₄, In₂O₃ and ZnO, three of them at a mean-value point, the higher cutoff and finer grids changed none by over 4%. In narrower gaps the spin reaches further, and the errors are larger: for Se⁺ in Si, in PBEsol, 512 sites on a mesh changed the nearest Si's coupling by about 20%, and a weaker one by over a factor of two. Each PAW file was tested on a few small radicals or free ions, against all-electron X2C in PySCF in the same functional, with the coupling's operator by our own code. Each isotope below has VASP's error in a for the worst test with s-like spin, and for the worst with pure p or d spin, whose a comes from polarisation alone, where there was such a test. Those errors are percentages of the all-electron HSE06 value, and a positive one lies on the side away from zero. With p or d spin, much of r²SCAN's and PBEsol's difference from HSE06 in a is this error in the core's treatment, so b and the atoms' spins compare the functionals more fairly. The field gradients weren't tested in that way. Quadrupole couplings of B, Zn, Ga, Ge and In may be somewhat off. Searching 61 defects again, with three times the random moves, found a lower state at 7 of their 183 stable charges (4%).", "definitions": "Couplings are for H = S·A·I, with the state's whole spin S, and include the sign of the isotope's magnetic moment. The isotropic part a is the contact term. The axial part b is half of the dipolar principal value of largest size, so an axial tensor has a + 2b along its axis and a − b across it. At g = 2, 28.0 MHz splits a line by 1 mT. Vzz is the electric field gradient's principal value of largest size, and η is |Vxx − Vyy|/|Vzz|. In the methods other than HSE06, b and Vzz are from the principal values whose axes lie nearest to HSE06's. An atom's spin is the net spin, in electrons, of all the space that is nearer to it than to any other atom, so a vacancy's is shared among its neighbours. The parts by angular momentum are those within its PAW sphere, which misses much of a diffuse orbital and can take in some of a neighbour's. Places are in Å from the defect's middle. They and the axes are in the Cartesian frame of the primitive cell below. A small v is a vacancy.", "structure_in_HSE06": {"in_words": "One Ca lies on a 6-fold site of Ga, with 6 O at 2.18 to 2.32 Å. One Si lies on a 4-fold site of Ga, with 4 O at 1.62 to 1.66 Å. Those two atoms are 3.38 Å apart.", "atoms_as_element_x_y_z_spin": ["Ca 1.47 -0.76 0.31 0.00", "Si -1.47 0.76 -0.31 0.00", "O -0.70 -0.64 -0.09 0.00", "O -1.86 0.77 -1.91 0.00", "O -0.52 2.09 -0.04 0.00", "O -2.65 0.79 0.86 0.00", "O 2.00 0.97 -0.91 0.00", "O 3.57 -0.81 1.13 0.00", "O 1.40 0.91 1.83 0.00", "O 1.39 -2.49 1.82 0.00", "O 1.90 -2.62 -1.01 0.86"]}, "spin_on_all_atoms_by_element": {"HSE06": {"Ca": 0.0, "Ga": -0.01, "O": 1.02, "Si": 0.0}, "DD-PBE0": {"Ca": 0.0, "Ga": -0.01, "O": 1.02, "Si": 0.0}, "r²SCAN": {"Ca": 0.0, "Ga": -0.02, "O": 1.02, "Si": 0.0}, "PBEsol": {"Ca": 0.0, "Ga": -0.01, "O": 1.02, "Si": 0.0}}, "isotopes": {"⁴³Ca": {"I": "7/2", "γ/2π_MHz/T": -2.869, "Q_barn": -0.0408, "natural_abundance_percent": 0.135, "tests_on_radicals": {"with s-like spin": {"all_electron_a_in_HSE06_MHz": -299, "VASP's_error_percent": {"HSE06": 2, "r²SCAN": 3, "PBEsol": 3}}, "VASP's_error_in_b_in_HSE06_percent": -3}}, "²⁹Si": {"I": "1/2", "γ/2π_MHz/T": -8.465, "natural_abundance_percent": 4.6832, "tests_on_radicals": {"with s-like spin": {"all_electron_a_in_HSE06_MHz": -416, "VASP's_error_percent": {"HSE06": 1, "r²SCAN": -5, "PBEsol": 2}}, "with pure p spin": {"all_electron_a_in_HSE06_MHz": -145, "VASP's_error_percent": {"HSE06": 3, "r²SCAN": -15, "PBEsol": 8}}, "VASP's_error_in_b_in_HSE06_percent": -1}}, "¹⁷O": {"I": "5/2", "γ/2π_MHz/T": -5.774, "Q_barn": -0.0256, "natural_abundance_percent": 0.038, "tests_on_radicals": {"with s-like spin": {"all_electron_a_in_HSE06_MHz": -275, "VASP's_error_percent": {"HSE06": 3, "r²SCAN": 15, "PBEsol": 6}}, "with pure p spin": {"all_electron_a_in_HSE06_MHz": -58.8, "VASP's_error_percent": {"HSE06": 5, "r²SCAN": 69, "PBEsol": 19}}, "VASP's_error_in_b_in_HSE06_percent": 2}}, "⁶⁹Ga": {"I": "3/2", "γ/2π_MHz/T": 10.248, "Q_barn": 0.171, "natural_abundance_percent": 60.108, "tests_on_radicals": {"with s-like spin": {"all_electron_a_in_HSE06_MHz": 1783, "VASP's_error_percent": {"HSE06": -1, "r²SCAN": -3, "PBEsol": 0}}, "with pure p spin": {"all_electron_a_in_HSE06_MHz": -310, "VASP's_error_percent": {"HSE06": 22, "r²SCAN": 31, "PBEsol": 5}}, "VASP's_error_in_b_in_HSE06_percent": -2}}}, "about_the_shells": "No symmetry was imposed on the runs. The approximate point group has those of the crystal's operations that keep the nearby atoms within 0.07 Å (0.2 Å in a flexible network, if its bonds match), and the main spins and their couplings within 15%, in HSE06 or on a mesh if one was run. Spins and tensors are averaged over it, since the supercell and its k-point often have less symmetry than the defect. Where they split like nuclei by more than that, the group found is too low. A shell is the nuclei of one element that lie about as far from the defect's middle and whose principal values match within about 5% of the largest, by symmetry or by chance. Its values are their mean, and its place, neighbours and axis are those of one of them. Only the defect's own atoms, those with the most spin and the most strongly coupled are given, and none that lies nearly as close to the defect's image in the next cell. The values are for one frozen structure, whose spin can be gathered on fewer atoms than ESR finds. A real centre that hops or tunnels between like distortions shows their average, and one on another of the host's sites may differ.", "approximate_point_group": "C1", "shells": [{"nucleus": "⁴³Ca", "count": 1, "role": "the defect's own", "place_Å": "1.47 -0.76 0.31", "from_the_nearest_atom_with_the_most_spin_Å": 2.32, "neighbours": "6 O at 2.18 to 2.32 Å", "spin_on_each_atom": {"HSE06": -0.002, "DD-PBE0": -0.002, "r²SCAN": -0.003, "PBEsol": -0.002}, "spin_in_its_sphere_in_HSE06": {"s": -0.001, "d": -0.001}, "isotropic_a_MHz": {"HSE06": 2.43, "DD-PBE0": 2.44, "r²SCAN": 2.61, "PBEsol": 1.71}, "axial_b_MHz": {"HSE06": -0.28, "DD-PBE0": -0.28, "r²SCAN": -0.18, "PBEsol": -0.09}, "principal_values_in_HSE06_MHz": [2.74, 2.68, 1.88], "axis_of_b_in_HSE06": "0.27 0.83 0.49", "quadrupole_coupling_eQVzz/h_MHz": {"HSE06": -3.12, "DD-PBE0": -3.14, "r²SCAN": -2.94, "PBEsol": -2.58}, "η_in_HSE06": 0.51}, {"nucleus": "²⁹Si", "count": 1, "role": "the defect's own", "place_Å": "-1.47 0.76 -0.31", "from_the_nearest_atom_with_the_most_spin_Å": 4.82, "neighbours": "4 O at 1.62 to 1.66 Å", "spin_on_each_atom": {"HSE06": 0.0, "DD-PBE0": 0.0, "r²SCAN": 0.0, "PBEsol": 0.0}, "isotropic_a_MHz": {"HSE06": 0.09, "DD-PBE0": 0.09, "r²SCAN": 0.1, "PBEsol": 0.01}, "axial_b_MHz": {"HSE06": -0.13, "DD-PBE0": -0.13, "r²SCAN": -0.11, "PBEsol": -0.09}, "principal_values_in_HSE06_MHz": [0.22, 0.21, -0.17], "axis_of_b_in_HSE06": "-0.65 0.75 0.15"}, {"nucleus": "¹⁷O", "count": 1, "role": "the one with the most spin in HSE06", "place_Å": "1.90 -2.62 -1.01", "neighbours": "2 Ga at 1.91 to 2.06 Å and 1 Ca at 2.32 Å", "spin_on_each_atom": {"HSE06": 0.858, "DD-PBE0": 0.869, "r²SCAN": 0.724, "PBEsol": 0.529}, "spin_in_its_sphere_in_HSE06": {"s": 0.013, "p": 0.681}, "isotropic_a_MHz": {"HSE06": -52.6, "DD-PBE0": -53.8, "r²SCAN": -90.4, "PBEsol": -22.8}, "core's_part_of_a_in_HSE06_MHz": 107, "axial_b_MHz": {"HSE06": -127, "DD-PBE0": -128, "r²SCAN": -109, "PBEsol": -77.2}, "principal_values_in_HSE06_MHz": [-306, 75.8, 72.7], "axis_of_b_in_HSE06": "1.00 0.04 -0.07", "quadrupole_coupling_eQVzz/h_MHz": {"HSE06": -14.3, "DD-PBE0": -14.5, "r²SCAN": -11.6, "PBEsol": -7.17}, "η_in_HSE06": 0.56}, {"nucleus": "⁶⁹Ga", "count": 1, "place_Å": "1.36 -2.34 -2.82", "from_the_nearest_atom_with_the_most_spin_Å": 1.91, "neighbours": "4 O at 1.81 to 1.91 Å", "spin_on_each_atom": {"HSE06": -0.005, "DD-PBE0": -0.005, "r²SCAN": -0.006, "PBEsol": -0.004}, "spin_in_its_sphere_in_HSE06": {"s": -0.004, "p": -0.009, "d": 0.005}, "isotropic_a_MHz": {"HSE06": -74.2, "DD-PBE0": -73.6, "r²SCAN": -75.3, "PBEsol": -57.3}, "axial_b_MHz": {"HSE06": 1.85, "DD-PBE0": 1.9, "r²SCAN": 1.37, "PBEsol": 1.3}, "principal_values_in_HSE06_MHz": [-77.2, -74.9, -70.5], "axis_of_b_in_HSE06": "-0.45 0.02 0.89", "quadrupole_coupling_eQVzz/h_MHz": {"HSE06": 38.0, "DD-PBE0": 38.4, "r²SCAN": 33.6, "PBEsol": 29.3}, "η_in_HSE06": 0.17}, {"nucleus": "⁶⁹Ga", "count": 1, "place_Å": "1.52 -3.97 0.50", "from_the_nearest_atom_with_the_most_spin_Å": 2.06, "neighbours": "6 O at 1.93 to 2.06 Å", "spin_on_each_atom": {"HSE06": -0.005, "DD-PBE0": -0.005, "r²SCAN": -0.006, "PBEsol": -0.004}, "spin_in_its_sphere_in_HSE06": {"s": -0.003, "p": -0.005}, "isotropic_a_MHz": {"HSE06": -46.2, "DD-PBE0": -45.6, "r²SCAN": -45.5, "PBEsol": -38.4}, "axial_b_MHz": {"HSE06": -0.64, "DD-PBE0": -0.63, "r²SCAN": -0.65, "PBEsol": -0.32}, "principal_values_in_HSE06_MHz": [-47.4, -46.0, -45.1], "axis_of_b_in_HSE06": "0.85 -0.29 0.45", "quadrupole_coupling_eQVzz/h_MHz": {"HSE06": 15.1, "DD-PBE0": 15.4, "r²SCAN": 12.8, "PBEsol": 10.5}, "η_in_HSE06": 0.78}, {"nucleus": "¹⁷O", "count": 1, "place_Å": "-0.36 -3.74 -0.01", "from_the_nearest_atom_with_the_most_spin_Å": 2.71, "neighbours": "3 Ga at 1.86 to 1.97 Å", "spin_on_each_atom": {"HSE06": 0.049, "DD-PBE0": 0.046, "r²SCAN": 0.069, "PBEsol": 0.078}, "spin_in_its_sphere_in_HSE06": {"s": 0.002, "p": 0.044}, "isotropic_a_MHz": {"HSE06": -10.9, "DD-PBE0": -11.2, "r²SCAN": -12.5, "PBEsol": -6.54}, "core's_part_of_a_in_HSE06_MHz": 7.29, "axial_b_MHz": {"HSE06": -9.04, "DD-PBE0": -8.63, "r²SCAN": -12.0, "PBEsol": -12.5}, "principal_values_in_HSE06_MHz": [-29.0, -2.06, -1.68], "axis_of_b_in_HSE06": "0.72 0.39 -0.57", "quadrupole_coupling_eQVzz/h_MHz": {"HSE06": 6.87, "DD-PBE0": 6.89, "r²SCAN": 6.35, "PBEsol": 6.03}, "η_in_HSE06": 0.03}, {"nucleus": "¹⁷O", "count": 1, "place_Å": "4.28 -3.80 -2.01", "from_the_nearest_atom_with_the_most_spin_Å": 2.84, "neighbours": "3 Ga at 1.84 to 1.96 Å", "spin_on_each_atom": {"HSE06": 0.044, "DD-PBE0": 0.04, "r²SCAN": 0.077, "PBEsol": 0.092}, "spin_in_its_sphere_in_HSE06": {"s": 0.002, "p": 0.04}, "isotropic_a_MHz": {"HSE06": -9.29, "DD-PBE0": -9.31, "r²SCAN": -14.2, "PBEsol": -8.4}, "core's_part_of_a_in_HSE06_MHz": 6.55, "axial_b_MHz": {"HSE06": -8.02, "DD-PBE0": -7.45, "r²SCAN": -13.0, "PBEsol": -14.5}, "principal_values_in_HSE06_MHz": [-25.3, -1.38, -1.16], "axis_of_b_in_HSE06": "0.90 -0.33 -0.29", "quadrupole_coupling_eQVzz/h_MHz": {"HSE06": 4.51, "DD-PBE0": 4.56, "r²SCAN": 3.77, "PBEsol": 3.56}, "η_in_HSE06": 0.47}, {"nucleus": "⁶⁹Ga", "count": 1, "place_Å": "-1.34 -5.33 -0.26", "from_the_nearest_atom_with_the_most_spin_Å": 4.28, "neighbours": "4 O at 1.83 to 1.87 Å", "spin_on_each_atom": {"HSE06": 0.001, "DD-PBE0": 0.001, "r²SCAN": 0.001, "PBEsol": 0.001}, "spin_in_its_sphere_in_HSE06": {"p": 0.001, "d": 0.001}, "isotropic_a_MHz": {"HSE06": -6.56, "DD-PBE0": -5.74, "r²SCAN": -11.2, "PBEsol": -7.72}, "axial_b_MHz": {"HSE06": 1.35, "DD-PBE0": 1.32, "r²SCAN": 1.43, "PBEsol": 1.22}, "principal_values_in_HSE06_MHz": [-8.16, -7.67, -3.86], "axis_of_b_in_HSE06": "0.51 0.83 0.21", "quadrupole_coupling_eQVzz/h_MHz": {"HSE06": 17.9, "DD-PBE0": 17.9, "r²SCAN": 17.6, "PBEsol": 17.7}, "η_in_HSE06": 0.83}], "agreement_between_methods": {"about": "Each is against HSE06. The overlap is 1 − Σ|s − s′|/Σ(|s| + |s′|) over all atoms, and is 1 where their spins are the same. The counts and the mean are over the shells above that have a principal value of 5 MHz or more in HSE06, and the mean is of the changes' sizes, in the principal value whose axis lies nearest to that of HSE06's largest. DD-PBE0 has nearly HSE06's share of exact exchange in this host, so their agreement is little test.", "DD-PBE0": {"overlap_of_the_atoms'_spins": 0.99, "shells_with_the_same_sign_of_a": "6 of 6", "same_strongest_shell": true, "mean_change_in_the_largest_principal_value_percent": 3}, "r²SCAN": {"overlap_of_the_atoms'_spins": 0.87, "shells_with_the_same_sign_of_a": "6 of 6", "same_strongest_shell": true, "mean_change_in_the_largest_principal_value_percent": 25}, "PBEsol": {"overlap_of_the_atoms'_spins": 0.68, "shells_with_the_same_sign_of_a": "6 of 6", "same_strongest_shell": true, "mean_change_in_the_largest_principal_value_percent": 26}}, "host_crystal": {"space_group": "C2/m", "primitive_cell_Å": ["0.0000 3.0398 0.0000", "-1.3888 0.0000 5.6410", "6.1283 -1.5199 0.0022"], "supercell_matrix": [[-2, -2, -1], [-4, 1, 0], [1, -1, -2]], "nearest_image_Å": 12.6}, "run_times": ["a rough start in PBEsol or PBEsol+U, an HSE06 relaxation, and the couplings in HSE06 and then in the three other methods, in VASP (170 atoms): 11,666 s on 32 vCPUs (AMD EPYC)."]}